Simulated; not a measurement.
{"formula": "IrSbP", "space_group": "P2_1/c", "property": "point defect", "of": {"defect": "Se on P's site"}, "method": {"name": "DD-RSH-CAM supercell at one k-point, with the atoms held where r²SCAN left them after a search in PBEsol, and corrected for its size", "program": "VASP 6.6.1, with our DFT code for the band gap and the permittivities, and pydefect 0.10.1 for the correction", "known_error": "Seventeen donors' levels were 0.19 eV from measured ones on average, but the six deeper than 0.1 eV were 0.4 off and the worst 1.7."}, "notes": ["Charges from +1 to −1 were calculated, in a supercell of 72 atoms whose images lie 11.7 Å apart. There, at one mean-value k-point, away from Γ, VASP relaxed eleven defect structures with PBEsol, and then, with r²SCAN, the best at each charge that the defect held. A relaxation stops, often at its first step in the second functional, once it is predicted to gain under 4 meV more in the first or 8 meV in the second, and that gain is counted. One that runs out of steps may have up to 50 meV left. The size correction (after Kumagai and Oba) uses a static permittivity of 24 to 25 by axis.", "Only the nearest neighbours are listed, so longer bonds may be left out."], "caution": "The crystal's structure or ground state is in some doubt; see the notes after the results.", "values": {"host_band_gap_eV": 1.22, "stable_charges": [1, -1], "further_charges_may_be_stable": true, "transition_levels": [{"charges": "+1/-1", "above_valence_band_eV": 0.74, "below_conduction_band_eV": 0.48}]}, "structure": {"cell": {"a": 6.246, "b": 6.19, "c": 6.265, "beta": 112.44}, "sites": [["Ir", "4e", 0.2058, 0.0168, 0.2018], ["Sb", "4e", 0.3434, 0.623, 0.1372], ["P", "4e", 0.1487, 0.136, 0.8254]], "relaxed_in": "r²SCAN", "starting_structure": "a calculated one from the Alexandria database"}, "ground_state": {"method": "r²SCAN", "program": "our DFT code", "energy_above_hull_meV_per_atom": 0, "magnetic_order": "none"}, "notes_on_the_results": {"notes": ["VASP then ran DD-RSH-CAM on three of the defect's structures and on the perfect cell, with the atoms held. Those are the states that were stable in r²SCAN or might become so, and the hybrid hasn't tested any other charge. The valence-band top is the perfect cell's highest level, moved by r²SCAN's step from its k-point to the true top, and the gap of 1.2 eV is DD-RSH-CAM's by our DFT code. These values leave out spin–orbit coupling, which narrows the ground state's gap by 0.05 eV. DD-RSH-CAM's share of exact exchange falls from 100% at short range to 6% at long range, which is the inverse of the crystal's electronic permittivity, and is half way between at 0.3 Å. Where a band edge is made of d levels whose shell isn't full, DD-RSH-CAM's gap can be far too wide: by 1 to 3 eV in the monoxides from MnO to NiO (Liu et al., 2020, J. Phys.: Condens. Matter 32, 015502). In our tests it is 0.7 eV too wide in TiO₂, whose shell is empty, and in LiCoO₂, whose cobalt has no moment, it is 6.5 eV where HSE06 gives 4.2.", "As the Fermi level rises through the gap, the defect's charge goes from +1 to −1. (+1/−1) lies 0.74 eV above the valence-band top and 0.48 eV below the conduction-band bottom. It takes more than one electron at once, but there the charge 0 lies 0.04 eV higher, so near that a negative U isn't shown.", "Counting from the valence-band top, the study from r²SCAN's energies, in HSE06's gap of 1.5 eV, has (+1/−1) at 1.00 eV. That puts (+1/−1) 0.46 eV below HSE06's conduction-band bottom.", "At a charge of +1, it has 3 Ir at 2.44 Å and 1 Sb at 2.65 Å, where P had 3 Ir at 2.36 Å and 1 Sb at 2.56 Å. At a charge of −1, it has 3 Ir at 2.51 Å and 1 Sb at 2.64 Å, where P had 3 Ir at 2.36 Å and 1 Sb at 2.56 Å.", "The remaining notes are on the crystal's structure and ground state.", "Without spin–orbit coupling, a narrow gap in r²SCAN of a compound of Sb, Te, Hg or Tl can be too wide as well as too narrow."]}, "run_times": {"this_property": ["Our DFT code, r²SCAN DFPT permittivity and Born charges with their ground state (12 atoms, 5×5×5 k-mesh, further k-points of its own for the field's response): 1.8 min on 16 vCPUs (AMD EPYC).", "Our DFT code, RPA@r²SCAN dielectric matrix at one q-point with its ground state (12 atoms, 4 k-points, 934 empty bands, 150 eV screening cutoff): 34 s on 16 vCPUs (AMD EPYC).", "Our DFT code, DD-RSH-CAM single point (12 atoms, 72 k-points): 2.3 min on 16 vCPUs (AMD EPYC).", "Our DFT code, DD-RSH-CAM's screened stand-in single point with band energies (12 atoms, 72 k-points, bands at 7 k-points): 2.1 min on 16 vCPUs (AMD EPYC).", "Our DFT code, r²SCAN single point (12 atoms, 48 k-points): 11 s on 4 vCPUs (Intel Xeon).", "Our DFT code, HSE06 single point with band energies (12 atoms, 72 k-points, bands at 7 k-points): 3.3 min on 16 vCPUs (AMD EPYC).", "Our DFT code, r²SCAN single point with band energies (12 atoms, 96 k-points, bands at 4 k-points): 18 s on 4 vCPUs (AMD EPYC).", "Our DFT code, r²SCAN DFPT Γ-point phonons, permittivity and Born charges with their ground state (12 atoms, 5×5×5 k-mesh, further k-points of its own for the field's response): 1.9 min on 16 vCPUs (AMD EPYC).", "pydefect, finite-size charge corrections, 12 runs: 2 to 3 s each on 4 vCPUs (AMD EPYC), summing to 26 s.", "Its runs, timed or not, include those on the perfect crystal, and the semilocal search for the defect's structures."]}}